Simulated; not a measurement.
{"step": "NH3* + Cl* → NH2* + HCl*", "face": "TiSi(210)", "about": "Part of a network of reactions for the thermal atomic layer deposition of TiSi on itself. The slab was cut from the crystal at rev-vdW-DF2's lattice (a = 6.520, b = 3.632, c = 4.994 Å), and is 8.2 Å thick, with its lowest 56% of atoms held and Si outermost. In rev-vdW-DF2 it had the lowest surface energy of 38 endings of 9 low-index faces that aren't polar, each in its smallest cell, at chemical potentials midway between those of the film's equilibria with its two neighbouring solids. In rev-vdW-DF2's tests of this slab with Cl, CO and an adatom, a finer k-mesh than the energies' moved an energy of adsorption by up to 0.005 eV (0.3%), a wider cell (where the site was the same) by 0.006 eV (0.4%), and more held layers by 0.03 eV (1.6%), where the percentages are of those energies' mean size.", "method": "Plane-wave PAW DFT in our DFT code. rev-vdW-DF2 made the structures and vibrations, from starts that learned potentials proposed, and r²SCAN+rVV10, optB88-vdW and RPBE are single points on those structures. optB88-vdW is close kin to rev-vdW-DF2, so their agreement shows little, and RPBE has no dispersion, so it binds large fragments too weakly. A star marks what is adsorbed. Each fragment is alone in its cell on a clean face, where a film that grows is crowded and rough. Energies are electronic, with no zero-point energy unless they say so. The slab is Ti32Si32, with its lowest 36 atoms held, in a cell of 0.97 nm² by 25 Å, with a dipole correction. Its k-mesh is 2×2 shifted for structures and 3×3 shifted for energies, which are extrapolated from a Gaussian smearing of 0.2 eV. Each energy had a search for lower electronic states. rev-vdW-DF2's also tested for a magnet, and the other methods have spin only where it found one. Wavenumbers are with the slab held still, so by the reduced mass the stretch of a bond to one of its atoms is too low, by up to about half where that atom is much the lighter. Reactants and products are each at their lowest found, and apart, from runs that aren't among those timed here. Atoms count as bonded within 1.22 times the sum of their covalent radii plus 0.1 Å, and hollows of different stacking aren't told apart.", "search": "The learned potential PET-MAD began 18 scans and 40 guesses with the bonds half made, and refined the lowest, which it also tried at 24 other places. Another learned potential climbed from 32 copies of the lowest tops. DFT tried 2 of the lowest paths, and a lower one may exist. Moves between sites and conformers are taken to be faster than the step. One calculator jumped between all these structures, which is the likely cause of any warning on its trajectory's energy.", "known_errors": ["Against 15 barriers of small molecules on Ru, Rh, Ir and NiAl, derived from measurements (three are those of functionals that match molecular beams, one of them RPBE), the mean absolute error was 0.41 eV (46% of the mean size) in rev-vdW-DF2, 0.50 (55%) in r²SCAN+rVV10, 0.35 (39%) in optB88-vdW and 0.16 (18%) in RPBE. On average rev-vdW-DF2 put the 7 from the gas 0.56 eV (77%) too low, the 5 splittings on the surface 0.29 eV (31%) too low and the 3 recombinations 0.28 eV (22%) too high. In rev-vdW-DF2, 29 differences between them of over 0.2 eV (0.87 on average) were 58% off, and 86% had the right sign. So rev-vdW-DF2 missed our pass mark (0.2 eV and 25%, with differences under 50% off and 85% right in sign). RPBE met it. Trends between faces are barely tested. No measured case had a halogen, a precursor or a large ligand, or was on Mo or a silicide.", "A random 162 steps were searched again on PET-MAD alone, about three times as hard and from another seed. In rev-vdW-DF2 its top was over 0.1 eV lower (about 14% of a typical barrier) in 24, and that much higher in 11. Only 10 of the lower ones were converged saddles that lead to the products, and those were at most 0.5 eV lower.", "As a test of the program alone, VASP made r²SCAN+rVV10 single points on the same structures for 1099 steps of smaller fragments without spin. Its barriers differed from our DFT code's by a mean 0.004 eV (0.6% of their mean size), and by at most 0.03."], "outcome": "The top is a saddle that was converged on DFT's forces, with a negative curvature along its mode. DFT relaxations from its two sides gave the structures before and after it. Those could stop at 0.05 eV/Å, so either may be a shelf and no true minimum.", "top_above_the_reactants_eV": {"rev-vdW-DF2": 1.75, "r²SCAN+rVV10": 1.85, "optB88-vdW": 1.76, "RPBE": 1.75, "range": "0.10 eV, 6% of their mean size (0.10 eV without RPBE)"}, "reaction_energy_eV": {"rev-vdW-DF2": 1.46, "r²SCAN+rVV10": 1.53, "optB88-vdW": 1.53, "RPBE": 1.55, "range": "0.09 eV, 6% of their mean size (0.07 eV without RPBE)", "signs": "agree"}, "rates": {"about": "By transition-state theory, at kT/h over the highest in free energy of the top and the two sides, with no tunnelling, diffusion or count of equivalent paths. Where two fragments meet, a constant is per site, and is to be multiplied by both coverages. The adsorbate's atoms vibrate harmonically on a rigid slab, with imaginary modes and those under 50 cm⁻¹ raised to that, which understates the entropy of what is loosely bound.", "°C": [200, 300, 400], "forward": {"rev-vdW-DF2_zero_point_change_to_the_top_eV": -0.18, "rev-vdW-DF2_prefactor_over_the_top_at_300_°C_per_s": "9.0e+12", "log10_rate_constant_per_s": {"rev-vdW-DF2": [-3.9, -0.8, 1.3], "r²SCAN+rVV10": [-4.9, -1.7, 0.5], "optB88-vdW": [-3.9, -0.9, 1.2], "RPBE": [-3.8, -0.8, 1.3], "range": [1.1, 0.9, 0.8], "range_without_RPBE": [1.0, 0.9, 0.8]}}, "backward": {"rev-vdW-DF2_zero_point_change_to_the_top_eV": -0.07, "rev-vdW-DF2_prefactor_over_the_top_at_300_°C_per_s": "2.2e+13", "log10_rate_constant_per_s": {"rev-vdW-DF2": [10.9, 11.4, 11.8], "r²SCAN+rVV10": [10.6, 11.1, 11.5], "optB88-vdW": [11.5, 11.9, 12.2], "RPBE": [11.9, 12.2, 12.4], "range": [1.3, 1.1, 0.9], "range_without_RPBE": [0.9, 0.8, 0.7]}}}, "in_rev-vdW-DF2": {"apart": {"NH3*": "N to 1 Ti", "Cl*": "Cl to 1 Ti", "HCl*": "Cl to 1 Ti", "NH2*": "N to 1 Si and 1 Ti"}, "along_the_path": {"before": {"eV_against_the_top_on_the_structures_mesh": -1.88, "parting_N1–H4_Å": 1.02, "forming_H4–Cl5_Å": 3.67, "bonded": "N to 1 Ti; Cl to 1 Ti"}, "top": {"eV_against_the_top_on_the_structures_mesh": 0.0, "parting_N1–H4_Å": 3.52, "forming_H4–Cl5_Å": 1.3, "bonded": "N to 1 Ti; Cl to 1 Ti"}, "after": {"eV_against_the_top_on_the_structures_mesh": -0.03, "parting_N1–H4_Å": 4.73, "forming_H4–Cl5_Å": 1.3, "bonded": "N to 1 Ti; Cl to 1 Ti"}}, "at_the_top": {"bonds_to_the_slab_Å": {"N1–Ti(s)": [1.94], "Cl5–Ti(s)": [2.74]}, "own_bonds_Å": {"N1–H2": 1.02, "N1–H3": 1.02, "H4–Cl5": 1.3}, "bader_charge_e": -0.5, "bader_charges_e": {"N1": -1.19, "H2": 0.35, "H3": 0.35, "H4": 0.3, "Cl5": -0.32}, "work_function_eV": {"clean": 4.59, "with_it": 4.12}, "d_band_centre_of_the_bonded_atoms_when_clean_eV": 0.99, "largest_move_of_a_slab_atom_Å": 0.33, "wavenumbers_cm-1": "87i 59 87 101 127 138 289 303 482 499 530 1466 2716 3402 3497", "structure_Å": "N1 0.00 0.00 1.85; H2 -0.73 -0.44 2.40; H3 0.79 0.22 2.45; H4 -1.16 3.29 2.28; Cl5 -2.22 4.06 2.37; Ti(s) 0.00 0.17 -0.08; Ti(s) -2.25 4.61 -0.32"}}, "notes_on_the_results": {"doubts": ["The minimum just before the top, with the reactants side by side, lies 0.12 eV below them apart, so the barrier from there is that much higher."]}, "run_times": ["a search for a fragment's poses with the learned potential PET-MAD (68 atoms): 109 s on 16 vCPUs (Intel Xeon).", "a search for a step's saddles with the learned potential PET-MAD (69 atoms): 1,330 s on 16 vCPUs (Intel Xeon).", "rev-vdW-DF2 search for a saddle and its ends in our DFT code, with the learned potential PET-MAD choosing the steps (69 atoms): 377 s on 16 vCPUs (AMD EPYC).", "rev-vdW-DF2 relaxation of a slab in our DFT code (64 atoms): 52 s on 16 vCPUs (Intel Xeon).", "rev-vdW-DF2 single point on a slab in our DFT code, with a search for lower electronic states, 3 runs (64 to 69 atoms): 60 to 312 s each on 16 vCPUs (AMD EPYC, Intel Xeon).", "r²SCAN+rVV10 single point on a slab in our DFT code, with a search for lower electronic states, 2 runs (64 to 69 atoms): 294 to 346 s each on 16 vCPUs (Intel Xeon).", "optB88-vdW single point on a slab in our DFT code, with a search for lower electronic states, 2 runs (64 to 69 atoms): 72 to 148 s each on 16 vCPUs (Intel Xeon).", "RPBE single point on a slab in our DFT code, with a search for lower electronic states, 2 runs (64 to 69 atoms): 26 to 32 s each on 16 vCPUs (AMD EPYC, Intel Xeon).", "searches for saddles and their ends with a learned potential, and not DFT (69 atoms): 28 s on one shared H100.", "rev-vdW-DF2 force constants of an adsorbate by finite differences in our DFT code (69 atoms): 436 s on 16 vCPUs (Intel Xeon)."]}